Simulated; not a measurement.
{"formula": "Cs2Zn3SnAs4", "space_group": "C222", "property": "effective masses", "method": {"name": "r²SCAN+rVV10 without spin–orbit coupling or phonons, as the bare bands' conductivity masses, averaged over each edge's carriers at 300 K", "program": "The DFT code and BoltzTraP2 26.3.1", "known_error": "Our tests don't cover masses that fail their checks, or that are from a gap under 0.1 eV."}, "caution": "Some of these results are doubtful; see the notes after them.", "structure": {"cell": {"a": 5.922, "b": 15.197, "c": 5.922}, "sites": [["Cs", "4k", 0.25, 0.25, 0.2525], ["Zn", "2a", 0, 0, 0], ["Zn", "2b", 0, 0.5, 0], ["Zn", "2c", 0.5, 0, 0.5], ["Sn", "2d", 0, 0, 0.5], ["As", "8l", 0.2449, 0.3984, 0.7553]], "relaxed_in": "r²SCAN+rVV10", "starting_structure": "a calculated one, made by putting other elements into a structure from the Materials Project or the Crystallography Open Database and relaxing it with the learned potential PET-OMat"}, "values": {"electron_mass_mₑ": null, "hole_mass_mₑ": null}, "ground_state": {"method": "r²SCAN+rVV10", "program": "dft", "energy_above_hull_meV_per_atom": 8, "magnetic_order": "none"}, "notes_on_the_results": {"notes": ["Carrier masses, by BoltzTraP2 on the DFT code's bands in r²SCAN+rVV10 without spin–orbit coupling, whose gap is 0.06 eV. They are averaged over the carriers in all of a band edge's valleys at 300 K, with one relaxation time. Below, k is in the reciprocal axes of the conventional cell. The figures in these notes are only a guide, and aren't given as values.", "Electrons, whose edge lies at the zone-boundary point k = (0, 1, 0): 0.16 mₑ along c, 0.16 along a and 8.08 along b, with a harmonic mean of 0.23. Their band comes within 0.02 eV of that edge at Γ, where the gap counts as direct. Their density-of-states mass, with all bands and valleys, is 0.60 mₑ. At the edge's own wavevector, the next band lies 1.29 eV higher. Among the states within 0.1 eV of the edge, that vertical distance falls to about 1.26 eV.", "Holes, whose edge lies at Γ: 0.33 mₑ along c, 0.33 along a and 2.45 along b, with a harmonic mean of 0.46. Their density-of-states mass, with all bands and valleys, is 1.52 mₑ. Two bands meet at the edge, to within 5 meV.", "With a gap under 0.1 eV the masses are unsure, since a slight error in the levels could close it, or change a light mass greatly.", "The remaining notes are on the crystal's structure and ground state.", "The crystal lies 8 meV per atom above another structure of this formula, one from our own calculations in space group Ibam.", "In r²SCAN+rVV10, a gap as narrow as this crystal's is often half the real one, or less.", "Spin–orbit coupling takes the ground state's density of states at the Fermi level from 0.00 to 0.02 per eV per atom."]}, "run_times": {"this_property": ["r²SCAN+rVV10 single point with band energies, 6 runs (10 atoms, 200 k-points): from 11 s (bands at 42 k-points) to 25 s (bands at 320 k-points) on 16 vCPUs, summing to 2.0 min.", "r²SCAN+rVV10 single point with band energies (10 atoms, 200 k-points, bands at 1 k-point): 21 s on 4 vCPUs (Intel Xeon).", "BoltzTraP2, band interpolation and Boltzmann transport (10 atoms, 4 bands, 713 irreducible k-points): 19 s on 4 vCPUs (AMD EPYC).", "Together these used 35 vCPU-minutes."]}}